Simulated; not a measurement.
{"defect": "a vacancy of O", "place": "1.5 Å into the amorphous La₂O₃ from interface 2, amorphous La₂O₃ over amorphous HfO₂", "stack": "amorphous La₂O₃ on amorphous HfO₂", "series": ["the O vacancy in a stack of amorphous La₂O₃ on amorphous HfO₂, by its depth at interface 2, amorphous La₂O₃ over amorphous HfO₂"], "model": "The clean cell has 210 atoms and is 11.0 × 11.0 Å in the plane. It repeats 13 Å of amorphous La₂O₃ and 12 Å of amorphous HfO₂, with no vacuum. The periodic stack has 13 Å of amorphous La₂O₃ and 12 Å of amorphous HfO₂, with two abrupt interfaces and no hydrogen. Both glasses were melted and quenched together, with walls to keep their cations from mixing, on the learned potential NEP89, and then annealed on the learned potential PET-MAD, while a restraint kept the layers from polarising along the normal. This one was chosen from 8 that r²SCAN relaxed, by their energies, gaps, built-in fields and odd coordinations. r²SCAN aged it by keeping whichever of 280 local disturbances lowered it, and relaxed its atoms and its period at a fixed area. It is one model of many possible local structures.", "method": "Plane-wave PAW DFT in our DFT code, with waves that fade out about a cutoff of 510 eV and end at 561, the one k-point (¼, ¼, ¼) and 0.01 eV of Gaussian smearing. The meta-GGA r²SCAN and the screened hybrid HSE06 each relaxed all the atoms, at a fixed lattice. The learned potential PET-MAD, which knows no charge, relaxed 34 starts near this site and proposed 4 forms. Rough neutral single points, and then the relaxed states' orbitals, suggested which charges could be stable with the Fermi level between about -0.7 and 5.0 eV on HSE06's scale below. No charge past ±4 was tried, nor past ±2 in a cell that differs from the clean one only by an O atom or an added H. r²SCAN relaxed the likeliest forms, and some that were built by rule, with the charge +2, +1 or 0. In each charge that it held, it also relaxed any new form among the lowest two that another learned potential found from those forms and 32 or more distortions. That search had two rounds, whose starts and forms are counted together, repeats included. The second had more and other distortions, and handed up to twice as many forms to r²SCAN. HSE06 relaxed the lowest of them and further starts, with the charge +2, +1 or 0. Each charge's lowest state was then solved again, in every functional, with a free spin and a search for lower electronic states. A charge counts only if it stays at the defect. Its periodic images are removed by this study's own solution of Komsa and Pasquarello's model, with a Gaussian charge and a fitted dipole between layers of calculated permittivity, lined up at the far atoms. As a check, HSE06 relaxed each state again in a cell of twice the area, without that search. A layer's band edges are calculated apart, in the same functional on a k-mesh, and lined up by the potential at its inner atoms. They are the bulk material's, and lack a thin layer's confinement, though a monolayer's are those of the lone sheet. A crystal's have r²SCAN's shift from spin–orbit coupling, which nothing else has, and a glass's lie in the tails of its bands. No energy has vibrations or temperature.", "known_errors": "Against 10 measured levels of dangling bonds at Si and SiC under SiO₂, HSE06 was 0.58 eV off on average (28% of the gap). That failed our check, as it did no better between like cases than predicting no change. On Si its +1/0 levels were on average 0.31 eV too low (28%), and its 0/−1 levels 0.13 eV too high (12%). On SiC those of a C adatom over a second-layer C, which may not be the measured centre, were 2.01 eV too high (62%). Against 46 measured levels of main-group defects in bulk crystals, placed in the middle of such stacks' channels, HSE06 gave a value for 43, and was 0.13 eV off on average (7% of the gap). That missed our marks, but beat predicting no change between like cases. Against 24 measured levels of transition metals placed likewise, HSE06 was 0.18 eV off on average (13% of the gap). That passed our check. Against 9 measured levels in insulators, which are less surely assigned, HSE06 gave a value for 7, and was 0.54 eV off on average (8% of the insulator's calculated gap), mostly too low. That missed our marks, but beat predicting no change between like cases. Against 36 measured valence offsets at insulators, HSE06 was 0.73 eV off on average (36% of their size), mostly too low. That missed our marks, but beat predicting no change between like cases. HSE06's isotropic hyperfine couplings were a median of 22% from 9 measured ones. That missed our marks, but beat predicting no change between like cases. A 4×4 k-mesh moved r²SCAN's formation energies of seven defects by up to 0.03 eV (about 1%) in a stack on Si that is 12 Å wide, and a Si vacancy's by 0.18 eV (about 5%) in one of 11 Å. The search for forms had one round unless the method says two, and it can miss a lower one, above all in a glass. After one round, a harder search put some charge over 0.1 eV lower in r²SCAN in 18 of 70 random defects, by 0.55 eV on average (19% of those formation energies) and up to 1.3. After two, a third round did so in 8 of 50 others, by 0.47 eV on average (23% of those formation energies) and up to 1.0. A state with fewer than two unpaired electrons had our DFT code's light search for lower electronic states, and its standard one lowered none of 180 such states. In 139 defects, VASP's r²SCAN levels on the same structures differed by 0.02 eV on average (0.8% of the first layer's HSE06 gap).", "notes": ["No vacancy was annealed. An ionic glass can close up around an ionised one, so charge +2 may reach lower forms, which would raise its levels. In two bulk cells of amorphous IGZO, anneals gained 0.5 to 0.9 eV, though much of that may have been the glass's own ageing.", "A level within about 1 eV of an edge of amorphous La₂O₃ may be that of a carrier which the glass traps by itself, beside the defect.", "In the cell of twice the area, the stack rearranged far from the defect in charge +1 and 0, so that gives no check."], "conventions": "Edges, levels and orbitals count from each functional's own valence edge of amorphous La₂O₃, where that layer comes nearest to the defect. A formation energy has the Fermi level there, and exchanges atoms with O₂ molecules. Atoms keep their numbers in the clean stack. The near atoms' places count from the defect's centre, with z across the layers. Each is at its periodic image nearest that, so a bond may cross the cell's edge. An IAO charge is an atom's charge in our DFT code's intrinsic atomic orbitals. A distortion includes any shift of whole layers against each other, which so small a cell can exaggerate.", "the_site_in_the_clean_stack_in_HSE06": {"atoms": [{"atom": "O54", "bonds_angstrom": ["Hf 1.958", "La 2.415", "La 2.441"], "bond_angles_degrees": [102.8, 114.6, 132.8], "iao_charge": -0.73}], "distances_between_its_neighbours_angstrom": [3.69, 3.79, 4.03]}, "band_edges_eV": {"HSE06": {"amorphous La₂O₃": {"valence": 0.0, "conduction": 4.72}, "amorphous HfO₂": {"valence": -0.73, "conduction": 4.82}}, "HISS": {"amorphous La₂O₃": {"valence": 0.0, "conduction": 5.35}, "amorphous HfO₂": {"valence": -0.88, "conduction": 5.47}}, "TASK": {"amorphous La₂O₃": {"valence": 0.0, "conduction": 4.85}, "amorphous HfO₂": {"valence": -0.73, "conduction": 4.58}}, "r²SCAN": {"amorphous La₂O₃": {"valence": 0.0, "conduction": 3.73}, "amorphous HfO₂": {"valence": -0.64, "conduction": 3.81}}}, "lowest held charges as the Fermi level rises through the gap of amorphous La₂O₃": {"HSE06": ["+2", "+1", "0"], "HISS": ["+2", "+1", "0"], "TASK": ["+2", "+1", "0"], "r²SCAN": ["+2", "+1", "0"]}, "charge_transition_levels": [{"charges": "+2/+1", "eV": {"HSE06": 3.78, "HISS": 4.25, "TASK": 3.35, "r²SCAN": 2.96}, "against amorphous La₂O₃": {"in the gap": ["HSE06", "HISS", "TASK", "r²SCAN"]}, "in_HSE06": {"both_charges_can_be_the_lowest": true, "mass_weighted_distortion_angstrom_root_u": 8.9, "that without the shift of the whole amorphous La₂O₃ against the rest": 8.0, "note": "The two charges differ in their bonds, so the distortion and any relaxation energy include that rebonding, which may have a barrier.", "from the edges of amorphous La₂O₃, eV": {"over_valence": 3.78, "under_conduction": 0.95}, "from the edges of amorphous HfO₂, eV": {"over_valence": 4.51, "under_conduction": 1.04}, "at the fixed atoms of charge +1": {"vertical_level_eV": 2.35, "relaxation_energy_eV": 1.43}}}, {"charges": "+1/0", "eV": {"HSE06": 3.99, "HISS": 4.47, "TASK": 3.91, "r²SCAN": 3.38}, "against amorphous La₂O₃": {"in the gap": ["HSE06", "HISS", "TASK", "r²SCAN"]}, "in_HSE06": {"both_charges_can_be_the_lowest": true, "note": "The two charges differ in their bonds, so the distortion and any relaxation energy include that rebonding, which may have a barrier.", "from the edges of amorphous La₂O₃, eV": {"over_valence": 3.99, "under_conduction": 0.73}, "from the edges of amorphous HfO₂, eV": {"over_valence": 4.72, "under_conduction": 0.83}, "at the fixed atoms of charge +1": {"vertical_level_eV": 4.88, "relaxation_energy_eV": 0.89}, "at the fixed atoms of charge 0": {"vertical_level_eV": 2.97, "relaxation_energy_eV": 1.02}}}], "U = E(q+1) + E(q−1) − 2E(q), in eV, by q": {"+1": {"HSE06": 0.21, "HISS": 0.22, "TASK": 0.57, "r²SCAN": 0.42}}, "charge_states": [{"charge": "+2", "formation_energy_eV": {"HSE06": -1.12, "HISS": -1.82, "r²SCAN": 0.62}, "in_HSE06": {"net_spin_moment_mu_B": 0, "atoms": [{"atom": "Hf94", "bonds_angstrom": {"O175": 1.929, "O90": 1.963, "O50": 2.031, "O145": 2.061, "O60": 2.26}, "iao_charge": 1.46, "iao_charge_in_the_clean_stack": 1.47}, {"atom": "La1", "bonds_angstrom": {"O73": 2.261, "O66": 2.305, "O57": 2.398, "O181": 2.444, "O184": 2.638, "O50": 2.769}, "iao_charge": 1.08, "iao_charge_in_the_clean_stack": 1.05}, {"atom": "La24", "bonds_angstrom": {"O168": 2.367, "O202": 2.381, "O164": 2.454, "O70": 2.496, "O209": 2.499, "O161": 2.579, "O184": 2.652}, "iao_charge": 1.1, "iao_charge_in_the_clean_stack": 1.11}, {"atom": "La8", "bonds_angstrom": {"O77": 2.332, "O68": 2.334, "O86": 2.367, "O138": 2.396, "O73": 2.532, "O204": 3.14}, "iao_charge": 1.09, "iao_charge_in_the_clean_stack": 1.1}, {"atom": "O70", "bonds_angstrom": {"La7": 2.364, "La33": 2.487, "La24": 2.496}, "bond_angles_degrees": [89.9, 123.2, 136.7], "iao_charge": -0.79, "iao_charge_in_the_clean_stack": -0.74}, {"atom": "La9", "bonds_angstrom": {"O207": 2.34, "O168": 2.362, "O48": 2.408, "O188": 2.408, "O53": 2.432, "O209": 2.52}, "iao_charge": 1.09, "iao_charge_in_the_clean_stack": 1.11}, {"atom": "O52", "bonds_angstrom": {"La34": 2.354, "La36": 2.356, "La23": 2.479, "La33": 2.672}, "bond_angles_degrees": [95.6, 96.2, 96.9, 97.0, 125.1, 134.9], "iao_charge": -0.72, "iao_charge_in_the_clean_stack": -0.74}, {"atom": "La13", "bonds_angstrom": {"O204": 2.308, "O37": 2.332, "O69": 2.427, "O38": 2.554, "O76": 2.555, "O44": 2.592}, "iao_charge": 1.07, "iao_charge_in_the_clean_stack": 1.11}], "distances_across_the_defect_angstrom": {"Hf94–La1": 4.06, "La1–La24": 4.16, "Hf94–La24": 4.56}, "new_bonds_angstrom": {"La1–O50": 2.77, "La23–O52": 2.48, "La24–O70": 2.5, "La27–O41": 2.52, "La27–O207": 2.68}, "broken_bonds_angstrom": {"La8–O70": 3.29, "La9–O52": 3.6, "La13–O41": 3.85, "La27–O90": 3.88, "Hf129–O175": 2.87}, "largest_move_of_a_host_atom_angstrom": {"within 5 Å": 0.88, "beyond": 0.87}, "included_correction_for_periodic_images_eV": 0.12, "near_atoms_angstrom": {"O90": [2.13, -0.5, -0.44], "Hf94": [0.84, -1.69, -1.3], "O50": [0.26, -2.56, 0.44], "La1": [-1.29, -0.96, 2.08], "La24": [-1.31, 2.26, -0.55], "O184": [-2.69, 0.09, 0.11], "O60": [-1.35, -1.76, -1.89], "O70": [0.28, 2.62, 1.34], "O202": [0.41, 1.98, -2.17], "O73": [0.77, -0.72, 2.99], "O145": [0.85, -0.65, -3.08], "La25": [2.8, -0.66, 1.84], "O164": [-2.12, 1.01, -2.51], "Hf121": [-3.12, -0.71, -1.67], "Hf125": [-0.22, 1.04, -3.74], "O66": [-2.36, 0.82, 3.09], "O155": [3.2, 2.58, -0.52], "O175": [1.98, -2.97, -2.17], "O57": [-2.65, -2.89, 1.67], "O138": [2.88, 1.36, 3.02], "O168": [-3.04, 3.11, 0.82], "La33": [2.69, 3.17, 1.59], "La8": [0.88, 1.42, 4.34], "La7": [-1.43, 3.68, 2.57], "La36": [-4.34, 1.15, 1.75], "O161": [-0.61, 4.68, -1.1], "O209": [-2.76, 3.54, -2.14], "O181": [-1.62, -1.88, 4.32], "O68": [-0.49, 3.28, 4.64], "O204": [2.75, -1.0, 5.06], "O53": [-2.99, -4.84, -1.52], "O44": [-5.03, -0.57, 3.37], "O77": [0.25, 0.23, 6.24], "La9": [-4.43, 4.49, -0.51], "O52": [5.21, 2.88, 2.41], "O48": [-5.42, 3.12, -2.23], "O86": [2.61, 2.29, 5.7], "La23": [4.66, 1.97, 4.65], "O76": [-4.81, -3.65, 3.58], "La13": [4.76, -2.12, 5.05], "O207": [-5.37, -4.85, 0.84], "O188": [5.29, -5.1, -1.98], "La34": [-5.5, 5.12, 3.08], "O38": [5.2, 0.09, 6.26], "O37": [-4.49, -2.75, 6.47], "O69": [3.84, -4.02, 6.26]}}, "change of HSE06's formation energy in a cell of twice the area, eV": 0.06}, {"charge": "+1", "formation_energy_eV": {"HSE06": 2.66, "HISS": 2.43, "r²SCAN": 3.58}, "in_HSE06": {"net_spin_moment_mu_B": 1, "atoms": [{"atom": "Hf94", "bonds_angstrom": {"O90": 1.949, "O50": 2.008, "O145": 2.047, "O175": 2.082, "O60": 2.338}, "iao_charge": 1.35, "iao_charge_in_the_clean_stack": 1.47}, {"atom": "La1", "bonds_angstrom": {"O73": 2.272, "O66": 2.277, "O57": 2.386, "O181": 2.546, "O184": 2.658, "O50": 3.091}, "iao_charge": 0.94, "iao_charge_in_the_clean_stack": 1.05}, {"atom": "La24", "bonds_angstrom": {"O202": 2.344, "O168": 2.382, "O164": 2.46, "O70": 2.544, "O209": 2.577, "O184": 2.675, "O161": 2.701}, "iao_charge": 1.0, "iao_charge_in_the_clean_stack": 1.11}, {"atom": "La8", "bonds_angstrom": {"O68": 2.336, "O77": 2.34, "O86": 2.367, "O138": 2.392, "O73": 2.575, "O204": 3.14}, "iao_charge": 1.09, "iao_charge_in_the_clean_stack": 1.1}, {"atom": "O70", "bonds_angstrom": {"La7": 2.33, "La33": 2.466, "La24": 2.544}, "bond_angles_degrees": [89.8, 125.7, 137.5], "iao_charge": -0.78, "iao_charge_in_the_clean_stack": -0.74}, {"atom": "La9", "bonds_angstrom": {"O207": 2.292, "O168": 2.378, "O53": 2.415, "O48": 2.434, "O188": 2.46, "O209": 2.521}, "iao_charge": 1.09, "iao_charge_in_the_clean_stack": 1.11}, {"atom": "O52", "bonds_angstrom": {"La34": 2.348, "La36": 2.367, "La23": 2.509, "La33": 2.618}, "bond_angles_degrees": [93.8, 96.7, 97.6, 97.7, 125.2, 133.8], "iao_charge": -0.72, "iao_charge_in_the_clean_stack": -0.74}, {"atom": "La13", "bonds_angstrom": {"O204": 2.307, "O37": 2.329, "O69": 2.441, "O38": 2.55, "O76": 2.551, "O44": 2.592}, "iao_charge": 1.07, "iao_charge_in_the_clean_stack": 1.11}], "distances_across_the_defect_angstrom": {"Hf94–La1": 3.86, "La1–La24": 3.95, "Hf94–La24": 4.26}, "new_bonds_angstrom": {"La23–O52": 2.51, "La24–O70": 2.54, "La27–O41": 2.59}, "broken_bonds_angstrom": {"La8–O70": 3.26, "La9–O52": 3.54, "La13–O41": 3.89, "La27–O90": 3.38}, "largest_move_of_a_host_atom_angstrom": {"within 5 Å": 0.84, "beyond": 0.82}, "hirshfeld_spins": {"Hf94": 0.33, "La1": 0.19, "La24": 0.18}, "hyperfine_couplings_MHz": [{"atom": "La1", "isotope": "La-139", "isotropic": 260.6, "principal_values": [237.5, 240.0, 304.3]}, {"atom": "Hf94", "isotope": "Hf-177", "isotropic": 254.2, "principal_values": [236.8, 238.0, 287.8]}, {"atom": "La24", "isotope": "La-139", "isotropic": 183.2, "principal_values": [165.4, 167.4, 216.7]}, {"atom": "O175", "isotope": "O-17", "isotropic": -30.4, "principal_values": [-40.2, -25.6, -25.5]}], "localised_orbitals": [{"eV": 2.8, "spin": "up", "filling": 1.0, "share_on_the_near_atoms": 0.89, "largest_shares": {"Hf94": 0.31, "La1": 0.14, "La24": 0.13, "O90": 0.06}}, {"eV": 4.7, "spin": "down", "filling": 0.0, "share_on_the_near_atoms": 0.64, "largest_shares": {"Hf94": 0.16, "La1": 0.1, "La24": 0.09, "O90": 0.05}}], "included_correction_for_periodic_images_eV": 0.04, "near_atoms_angstrom": {"Hf94": [0.8, -1.5, -1.23], "La1": [-1.23, -0.89, 2.0], "La24": [-1.27, 2.15, -0.51], "O90": [2.43, -0.69, -0.52], "O184": [-2.83, 0.08, 0.12], "O50": [0.53, -2.78, 0.3], "O60": [-1.42, -1.86, -1.88], "O70": [0.36, 2.7, 1.36], "O202": [0.32, 2.12, -2.24], "O145": [0.8, -0.49, -3.01], "O73": [0.84, -0.77, 2.95], "O164": [-2.14, 0.97, -2.49], "La25": [2.89, -0.65, 1.82], "Hf121": [-3.14, -0.73, -1.66], "Hf125": [-0.29, 1.07, -3.75], "O66": [-2.26, 0.82, 3.08], "O155": [3.15, 2.57, -0.54], "O57": [-2.55, -2.84, 1.62], "O175": [1.84, -2.75, -2.53], "O168": [-2.99, 3.11, 0.83], "O138": [2.92, 1.39, 3.0], "La33": [2.77, 3.2, 1.59], "La8": [0.92, 1.42, 4.31], "La7": [-1.36, 3.73, 2.54], "La36": [-4.3, 1.18, 1.78], "O161": [-0.62, 4.71, -1.09], "O209": [-2.76, 3.5, -2.12], "O181": [-1.57, -1.87, 4.33], "O68": [-0.43, 3.3, 4.63], "O204": [2.8, -0.98, 5.06], "O53": [-3.01, -4.86, -1.54], "O44": [-5.03, -0.38, 3.5], "O77": [0.26, 0.24, 6.22], "La9": [-4.41, 4.48, -0.48], "O52": [5.24, 2.94, 2.4], "O48": [-5.44, 3.11, -2.21], "O86": [2.65, 2.27, 5.67], "La23": [4.71, 1.94, 4.64], "O76": [-4.73, -3.57, 3.57], "O207": [-5.12, -4.87, 0.93], "La13": [4.82, -2.09, 5.07], "O188": [5.22, -5.08, -1.93], "La34": [-5.43, 5.15, 3.12], "O38": [5.21, 0.09, 6.33], "O37": [-4.47, -2.75, 6.51], "O69": [3.86, -4.0, 6.25]}}, "higher_forms_without_the_electronic_search": {"r²SCAN": [{"eV_higher": 0.05, "net_spin_moment_mu_B": 1, "new_bonds_angstrom": {"La23–O52": 2.59, "La24–O70": 2.56, "La27–O41": 2.61, "La27–O207": 3.03}, "broken_bonds_angstrom": {"La8–O70": 3.19, "La9–O52": 3.43, "La13–O41": 3.8, "La27–O90": 3.3}}]}}, {"charge": "0", "formation_energy_eV": {"HSE06": 6.65, "HISS": 6.9, "r²SCAN": 6.97}, "in_HSE06": {"net_spin_moment_mu_B": 0, "atoms": [{"atom": "Hf94", "bonds_angstrom": {"O90": 1.964, "O50": 2.012, "O145": 2.041, "O175": 2.27, "O60": 2.36}, "iao_charge": 1.26, "iao_charge_in_the_clean_stack": 1.47}, {"atom": "La1", "bonds_angstrom": {"O66": 2.277, "O73": 2.293, "O57": 2.373, "O181": 2.648, "O184": 2.697}, "iao_charge": 0.8, "iao_charge_in_the_clean_stack": 1.05}, {"atom": "La24", "bonds_angstrom": {"O168": 2.312, "O202": 2.322, "O164": 2.404, "O209": 2.544, "O184": 2.643, "O161": 2.718}, "iao_charge": 0.95, "iao_charge_in_the_clean_stack": 1.11}, {"atom": "La13", "bonds_angstrom": {"O204": 2.288, "O37": 2.377, "O69": 2.438, "O76": 2.468, "O38": 2.531, "O44": 2.74}, "iao_charge": 1.08, "iao_charge_in_the_clean_stack": 1.11}, {"atom": "O41", "bonds_angstrom": {"La25": 2.397, "La6": 2.506, "La31": 2.51, "La27": 2.641}, "bond_angles_degrees": [86.9, 98.5, 100.8, 106.0, 112.5, 148.2], "iao_charge": -0.77, "iao_charge_in_the_clean_stack": -0.76}, {"atom": "La14", "bonds_angstrom": {"O181": 2.287, "O57": 2.364, "O79": 2.366, "O76": 2.415, "O197": 2.465}, "iao_charge": 1.1, "iao_charge_in_the_clean_stack": 1.14}, {"atom": "O47", "bonds_angstrom": {"La2": 2.301, "La21": 2.353, "La4": 2.663, "La26": 2.701}, "bond_angles_degrees": [91.4, 93.5, 93.5, 99.1, 119.8, 144.1], "iao_charge": -0.75, "iao_charge_in_the_clean_stack": -0.78}], "distances_across_the_defect_angstrom": {"Hf94–La1": 3.76, "La1–La24": 3.8, "Hf94–La24": 4.12}, "new_bonds_angstrom": {"La26–O47": 2.7, "La27–O41": 2.64, "La27–O50": 2.8}, "broken_bonds_angstrom": {"La13–O41": 3.95, "La14–O47": 4.1}, "largest_move_of_a_host_atom_angstrom": {"within 5 Å": 0.86, "beyond": 0.92}, "localised_orbitals": [{"eV": 3.28, "spin": "both", "filling": 1.0, "share_on_the_near_atoms": 0.89, "largest_shares": {"Hf94": 0.34, "La1": 0.17, "La24": 0.12}}], "included_correction_for_periodic_images_eV": 0.0, "near_atoms_angstrom": {"Hf94": [0.76, -1.39, -1.17], "La1": [-1.19, -0.7, 1.97], "La24": [-1.3, 2.13, -0.56], "O90": [2.61, -0.98, -0.67], "O184": [-2.93, 0.17, 0.11], "O60": [-1.43, -1.87, -1.9], "O50": [0.74, -3.0, 0.04], "O145": [0.81, -0.43, -2.97], "O73": [0.88, -0.72, 2.97], "O202": [0.22, 2.23, -2.31], "O70": [0.59, 2.72, 1.94], "La25": [2.87, -0.61, 1.75], "O164": [-2.16, 0.98, -2.49], "Hf121": [-3.14, -0.71, -1.67], "O155": [2.9, 2.4, -0.58], "O57": [-2.47, -2.64, 1.53], "Hf125": [-0.3, 1.08, -3.76], "O66": [-2.22, 1.0, 3.1], "O175": [1.74, -2.75, -2.69], "O168": [-2.82, 3.13, 0.86], "O41": [3.63, -2.87, 1.44], "O161": [-0.61, 4.7, -1.11], "O209": [-2.81, 3.5, -2.09], "O181": [-1.55, -1.87, 4.32], "La27": [3.22, -3.74, -1.02], "La31": [1.72, -4.34, 2.13], "O197": [-0.78, -4.98, 2.02], "La6": [-4.89, -2.52, 1.3], "La14": [-2.37, -3.86, 3.55], "O204": [2.86, -1.05, 5.06], "O44": [-4.93, -0.23, 3.54], "O76": [-4.74, -3.42, 3.52], "O79": [-3.04, 4.92, 4.02], "La2": [-2.24, 3.63, 6.01], "La13": [4.88, -2.13, 5.11], "O38": [5.23, 0.05, 6.34], "O69": [3.87, -4.06, 6.21], "O37": [-4.44, -2.93, 6.58], "La21": [-1.13, -3.71, 8.24], "O47": [-2.37, -5.48, 7.31], "La4": [-4.99, -5.19, 6.9], "La26": [-2.81, 4.35, 9.71]}}, "higher_forms_without_the_electronic_search": {"HSE06": [{"eV_higher": 0.06, "net_spin_moment_mu_B": 0, "new_bonds_angstrom": {"La24–O70": 2.6}, "broken_bonds_angstrom": {"La8–O70": 3.17}}]}}], "to_add_to_HSE06's_formation_energies_eV": {"with O from amorphous La₂O₃ that is in equilibrium with the element La": -5.65}, "agreement_of_the_functionals": {"formation_energies_of_one_sign": "2 of 3"}, "run_times": ["r²SCAN relaxation in our DFT code, 10 runs (209 to 210 atoms): 86 to 799 s each on 16 vCPUs (AMD EPYC, Intel Xeon, Intel Xeon Platinum 8488C).", "search of the defect's forms with the learned potential PET-MAD, 2 runs (209 atoms): 126 to 159 s each on 16 vCPUs (Intel Xeon).", "r²SCAN single point with a search for lower states in our DFT code, 4 runs (209 to 210 atoms): 349 to 1,182 s each on 16 vCPUs (AMD EPYC, Intel Xeon).", "r²SCAN rough single points on the proposed forms in our DFT code (209 atoms): 101 s on 16 vCPUs (AMD EPYC).", "relaxations with a learned potential, and not DFT, 6 runs (209 atoms): 8 to 13 s each on one shared H100.", "HSE06 relaxation in our DFT code, 2 runs (210 to 420 atoms): 26 to 34 s each on one H200.", "HSE06 single point with a search for lower states in our DFT code (210 atoms): 53 s on one H200.", "HSE06 relaxation in our DFT code, 3 runs (209 atoms): 915 to 1,968 s each on 16 vCPUs (AMD EPYC, Intel Xeon).", "HSE06 relaxation in our DFT code, 2 runs (209 atoms): 868 to 1,199 s each on 32 vCPUs (AMD EPYC).", "HSE06 single point with a search for lower states in our DFT code, 6 runs (209 atoms): 1,210 to 14,462 s each on 32 vCPUs (AMD EPYC, Intel Xeon).", "HISS single point with a search for lower states in our DFT code, 3 runs (209 atoms): 1,116 to 2,884 s each on 32 vCPUs (AMD EPYC).", "HISS single point with a search for lower states in our DFT code (210 atoms): 81 s on one H200.", "TASK single point with a search for lower states in our DFT code, 4 runs (209 to 210 atoms): 364 to 2,685 s each on 16 vCPUs (AMD EPYC, Intel Xeon 6975P-C, Intel Xeon Platinum 8488C).", "HSE06 relaxation in our DFT code, 3 runs (419 atoms): 74 to 149 s each on one H100."]}